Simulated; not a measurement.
{"formula": "Li3Y2NpS6", "space_group": "C2/m", "property": "altermagnetism and spin splitting", "method": {"name": "r²SCAN", "program": "dft", "known_error": "Its classing of a given order agreed with a second analysis for all 137 antiferromagnets in our tests, so it is as sure as the calculated order and structure."}, "notes": ["The values leave out spin–orbit coupling.", "The remaining notes are on the crystal's structure and ground state.", "A partly filled 5f shell has several states in r²SCAN, and a calculation can end in one that is up to 0.1 eV per atom above the lowest, with another gap and another ranking of the magnetic orders.", "The moments on neptunium are the spins alone, without the orbital moment, which opposes the spin and is usually as large or larger. The real moments on neptunium, and their order, may be quite different, or they may vanish.", "r²SCAN puts the filled 5f levels of neptunium too high and the empty ones too low, so the real gap may be much wider than r²SCAN's.", "With spin–orbit coupling a gap in r²SCAN is usually too narrow, so it needn't be nearer the real one than the gap without.", "r²SCAN can choose the wrong magnetic order, or give one to a crystal that really has none."], "values": {"is_altermagnet": false, "largest_spin_moment_within_a_sphere_μB": 3.59}, "structure": {"cell": {"a": 6.846, "b": 11.867, "c": 6.575, "beta": 110.23}, "sites": [["Li", "2a", 0, 0, 0], ["Li", "4g", 0, 0.3285, 0], ["Y", "4h", 0, 0.1663, 0.5], ["Np", "2d", 0, 0.5, 0.5], ["S", "4i", 0.2434, 0, 0.7512], ["S", "8j", 0.2468, 0.17, 0.2495]], "relaxed_in": "r²SCAN", "starting_structure": "a calculated one from the Alexandria database"}, "ground_state": {"method": "r²SCAN", "program": "dft", "energy_above_hull_meV_per_atom": 13, "magnetic_order": "antiferromagnetic"}, "notes_on_the_results": {"notes": ["In the calculated order, spins are opposed in all of the Np–Np pairs at 6.57 Å and in 2/3 at 6.85 Å. The real crystal's pattern can be another.", "It isn't an altermagnet, since a translation takes one spin's atoms to the other's, which makes the two spins' bands the same at every k-point. None of the orders that were searched is one."]}}